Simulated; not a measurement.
{"material": "amorphous Si₇₅N₂₅ at 2.549 g/cm³", "nominal_atomic_percent": {"N": 25.0, "Si": 75.0}, "how_its_cells_were_made": "Learned potentials (NEPs) cooled 6 melts of about 100 atoms (starting temperature 2700 to 3300 K) at 4.8 to 89 K/ps, at the stated density. Of several coolings of each, the amorphous one of lowest energy was annealed by the learned potential PET-MAD. The amorphous ones were 6 from NEP89. VASP, in r²SCAN+rVV10 without spin, then relaxed each glass's atoms at 0 K. Springs hindered gas molecules from forming while it was hot. The density is an input. So fast a quench leaves far more dangling bonds than a real film has, and the composition may really crystallise or unmix.", "cell": "Number 3 of 6. One cell's values scatter about the glass's.", "atoms_in_the_cell": {"N": 24, "Si": 73}, "structure": {"method": "A learned potential's quench, last relaxed in r²SCAN+rVV10 by our DFT code.", "cubic_cell_side_angstrom": 11.584, "positions_angstrom": {"N": [[1.37, 10.3, 2.23], [10.76, 9.44, 0.71], [2.42, 5.39, 6.37], [1.27, 6.24, 3.9], [1.43, 3.46, 4.46], [3.79, 5.1, 4.35], [1.39, 4.49, 1.9], [1.96, 8.89, 4.65], [0.81, 10.27, 10.27], [2.57, 3.16, 11.32], [4.25, 7.49, 5.82], [11.2, 8.36, 3.29], [11.28, 3.29, 0.06], [11.14, 2.39, 2.7], [2.1, 1.76, 2.1], [5.13, 5.02, 6.92], [0.03, 0.54, 0.62], [9.75, 11.22, 10.33], [1.22, 7.43, 1.28], [9.1, 1.56, 1.18], [3.62, 11.08, 3.51], [0.17, 3.78, 8.92], [2.7, 11.52, 0.12], [1.25, 5.5, 10.82]], "Si": [[7.87, 7.66, 10.15], [0.37, 8.91, 1.82], [3.39, 2.43, 1.08], [1.38, 2.38, 5.84], [4.35, 0.48, 0.35], [6.05, 4.63, 11.36], [4.84, 10.34, 6.13], [4.93, 3.95, 1.75], [4.2, 5.85, 2.83], [10.77, 1.96, 1.05], [8.88, 0.22, 2.34], [8.17, 5.02, 0.8], [5.43, 8.77, 1.23], [0.59, 0.26, 5.11], [9.17, 9.69, 1.44], [4.04, 5.8, 5.9], [2.36, 10.97, 10.12], [5.41, 3.29, 6.97], [10.42, 1.22, 3.82], [9.85, 1.34, 7.54], [0.65, 7.72, 4.52], [4.47, 0.49, 4.73], [1.22, 4.11, 0.25], [8.12, 11.2, 10.17], [3.14, 3.26, 9.68], [6.46, 2.71, 3.03], [8.3, 4.78, 8.38], [1.54, 0.24, 1.34], [6.63, 0.35, 3.35], [5.03, 0.8, 9.71], [8.24, 5.4, 5.06], [11.32, 3.18, 7.32], [1.51, 4.85, 9.2], [5.72, 8.3, 5.23], [8.77, 2.61, 9.18], [1.13, 3.02, 2.85], [3.1, 8.81, 5.96], [7.43, 7.25, 6.37], [7.68, 10.75, 7.88], [5.51, 3.23, 9.43], [2.09, 5.0, 4.75], [5.99, 7.4, 3.02], [10.54, 3.77, 10.17], [9.46, 8.38, 3.33], [7.37, 9.42, 0.01], [1.85, 6.15, 2.29], [2.39, 8.4, 8.1], [4.88, 10.8, 2.26], [5.49, 10.52, 8.35], [7.16, 1.78, 10.65], [7.65, 11.38, 5.44], [0.67, 8.68, 9.62], [2.9, 1.18, 8.65], [8.14, 6.37, 2.89], [8.86, 1.8, 5.5], [1.61, 6.34, 7.54], [3.55, 1.83, 6.47], [8.41, 8.56, 8.03], [9.97, 5.06, 6.59], [4.04, 7.76, 11.16], [1.63, 7.16, 11.19], [11.05, 10.82, 11.22], [7.14, 3.33, 5.23], [10.69, 8.79, 7.95], [2.03, 10.43, 3.81], [9.11, 9.63, 5.33], [11.24, 7.06, 6.55], [6.26, 5.91, 7.89], [5.75, 6.57, 10.08], [10.77, 10.79, 6.71], [9.19, 5.72, 10.38], [7.88, 2.76, 1.14], [3.93, 9.32, 9.51]]}}, "density": {"method": "It's an input.", "g_per_cm3": 2.55}, "pressure": {"method": "The static pressure at that density, in r²SCAN+rVV10 by our DFT code.", "known_error": "It was within 1.5 GPa of VASP's in 19 films. It depends on the quench, and isn't a prediction of a deposited film's stress.", "gpa": 2.5}, "thermal_conductivity": {"method": "Calculated by the harmonic theory of Allen and Feldman, in r²SCAN+rVV10 without spin, by our plane-wave PAW DFT code. That relaxed the cell's atoms again at its volume, to 0.003 eV/Å, and found its force constants by perturbation theory, at 500 eV and the k-point (¼, ¼, ¼). They were interpolated to 4×4×4 wavevectors. The long-ranged forces of the Born charges are left out in this cell, where the filled and empty levels at that k-point, which may be a defect's, lie within 0.5 eV, and the levels there are smeared by 0.05 eV. A mode's diffusivity sums its couplings to the others by the heat flux, and we gave that sum's delta function a Gaussian's standard deviation of 1.3 meV, which is four spacings of the lower half of the modes. The modes have Bose–Einstein statistics, and the structure is frozen at every temperature. Anharmonicity, the long free paths of sound waves, any electrons' heat and a film's interfaces are left out.", "known_error": "It failed its check, and can read far too low. For 17 films of silicon nitride, silicon and carbon at room temperature, it gave a median 0.7 of the measured value, and 0.4 to 1.0 for eight in ten. It told them apart no better than one constant does. Hydrogenated silicon came out at a third of the measured value, and a bulk diamond-like carbon at under a tenth. Three carbon films read 0.8 to 1.5 at room temperature, and 0.4 to 0.9 at 100 K.", "cautions": ["Some of these results are doubtful; see the notes after them."], "at_300_k_w_per_m_k": 0.829, "along_x_y_and_z_at_300_k_w_per_m_k": [0.706, 0.83, 0.951], "by_temperature_w_per_m_k": {"100 K": 0.441, "150 K": 0.614, "200 K": 0.72, "250 K": 0.786, "300 K": 0.829, "400 K": 0.878, "500 K": 0.904, "600 K": 0.919}, "notes_on_the_results": {"cautions": ["In this cell, halving or doubling the Gaussian changes the value at 100 K by 15%."]}}, "run_times": ["r²SCAN+rVV10 relaxation, perturbation theory and Allen–Feldman sums in our DFT code (97 atoms): 582 s on 16 vCPUs (AMD EPYC)."]}